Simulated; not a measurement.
{"formula": "PrGa", "space_group": "Cmcm", "property": "magnetic ground state among collinear orders", "method": {"name": "r²SCAN", "program": "our DFT code", "known_error": "On metals with no moment on V to Ni or in an f shell in our tests, it told rightly whether a magnet has a net moment or is an antiferromagnet in 4 of 7, gave moments to 7 of 18 that have no magnetic order, and made weak magnets' moments several times too large. Its competing phases and elements may have used one too. Put on one zero, their energies agreed within 0.13 meV per atom in nine of ten, but about one magnetic run in fifty ended in another state."}, "notes": ["The moments are spins alone, and a site's is that within a sphere whose radius is about 0.4 of its atom's shortest bond.", "The polarisation is averaged over about 0.1 eV.", "Pr is calculated as trivalent, with its 4f electrons held in the core, so their moment and levels are left out. Its PAW file is pslibrary's, regenerated with an added f projector that was set by agreement with VASP."], "caution": "Some of these results are doubtful; see the notes after them.", "structure": {"cell": {"a": 4.512, "b": 11.367, "c": 4.211}, "sites": [["Pr", "4c", 0, 0.1402, 0.25], ["Ga", "4c", 0, 0.4314, 0.25]], "relaxed_in": "r²SCAN", "starting_structure": "a calculated one from the Materials Project"}, "values": {"magnetic_order_without_4f_moments": "ferromagnetic", "kind_of_order_is_decided_in_this_method": true, "net_moment_without_4f_moments_μB_per_formula_unit": 0.26, "magnetisation_without_4f_moments_T": 0.056, "site_moments_without_4f_moments_μB": {"Pr": 0.09}, "spin_polarisation_at_fermi_level_percent_without_4f_moments": 42, "list_of_orders": [{"order": "parallel spins", "energy_meV_per_magnetic_atom": 0}, {"order": "no moments", "energy_meV_per_magnetic_atom": 5.9}]}, "measured": ["The measured magnetic order is ferromagnetic, at 4.5 K, by neutron diffraction, on a polycrystal (Zheng et al., Scientific Reports, 2015). The calculation holds the 4f electrons of Pr in the core, and so leaves out their moments.", "A real order can be non-collinear, or repeat over a longer distance than any of the few arrangements that are calculated."], "ground_state": {"method": "r²SCAN", "program": "our DFT code", "energy_above_hull_meV_per_atom": 0}, "notes_on_the_results": {"notes": ["By their coarse meshes of k-points, the list's energies can be several meV off.", "Its only moments lie outside the 4f shells of Pr. The real crystal's order would be set by the 4f moments, which are left out.", "Learned potentials relaxed some other structures of this formula and put them higher, and DFT didn't calculate them, so one may still be lower.", "DFT often gives a metal weak moments, outside its 4f shells, that the real one lacks, so this one's may not be real.", "This is the lowest state found from seven collinear starts. The list's distances and energies, per Pr, are from rougher runs with fewer k-points, on the structure relaxed from parallel spins. With the two compared states relaxed and with the full k-points, the best other state lies 4.2 meV per Pr higher."]}}